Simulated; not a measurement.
{"formula": "LaY3S6", "space_group": "P2_1/m", "property": "Seebeck coefficient against doping and temperature", "of": {"carriers": "electrons"}, "method": {"name": "Boltzmann equation at a constant relaxation time, on HSE06's bands with spin–orbit coupling, as our own script fitted them to its levels and r²SCAN's", "program": "The DFT code and BoltzTraP2 26.3.1", "known_error": "In our only tests with gaps over 1 eV in r²SCAN, on three oxides and TiCoSb, whose gaps reach 2.2 eV, it fell short of all 14 measured coefficients, typically by a third. Our checks add no k-points between the lines that a note describes, so a value can occasionally be off by several times what they show, above all where many bands cross near an edge, as in a supercell."}, "notes": ["Each mass is that of one parabolic band with as many electrons and the same conductivity or Seebeck coefficient.", "The values without an axis are for grains of all orientations side by side. In so low a symmetry the axes are the conductivity's principal ones, which are found anew at each doping and temperature.", "While one sign of carrier conducts, the coefficient depends on how the relaxation time changes with energy, and not on its length. The second set of values has scattering in proportion to the density of states, which in doped crystals missed measurements by more, nearly always falling short, and sometimes had the wrong sign.", "The highest power factor is sought among the dopings of 10¹⁷ to 10²¹ per cm³ that give the coefficient the carriers' own sign, and leave the Fermi level within 0.5 eV of the gap.", "Doping only moves the Fermi level in the static crystal's bands, which is crude at 10²¹ per cm³. Phonon drag and polarons are left out, and whether the crystal can be so doped or so heated isn't calculated.", "The remaining notes are on the crystal's structure and ground state.", "The gap in r²SCAN is typically 20 to 30% too narrow, by our tests."], "structure": {"cell": {"a": 11.122, "b": 4.021, "c": 11.392, "beta": 108.75}, "sites": [["La", "2e", 0.0506, 0.25, 0.1949], ["Y", "2e", 0.1614, 0.25, 0.5876], ["Y", "2e", 0.4439, 0.25, 0.333], ["Y", "2e", 0.6794, 0.25, 0.0016], ["S", "2e", 0.1196, 0.25, 0.9628], ["S", "2e", 0.3938, 0.25, 0.5571], ["S", "2e", 0.4776, 0.25, 0.1109], ["S", "2e", 0.7315, 0.25, 0.7709], ["S", "2e", 0.8031, 0.25, 0.2514], ["S", "2e", 0.9179, 0.25, 0.5925]], "relaxed_in": "r²SCAN", "starting_structure": "a calculated one from the Materials Project"}, "values": {"net_doping_per_cm3": [1e+18, 1e+19, 1e+20, 1e+21], "seebeck_coefficient_microvolt_per_K": {"300 K": [-453, -259, -96, -19], "600 K": [-541, -344, -158, -35], "900 K": [-588, -390, -198, -51]}, "seebeck_coefficient_with_scattering_by_density_of_states_microvolt_per_K": {"300 K": [-407, -215, -62, -5], "600 K": [-493, -297, -119, -20], "900 K": [null, -348, -162, -34]}, "seebeck_coefficient_by_axis_microvolt_per_K": {"best conducting": {"300 K": [-455, -260, -99, -16], "600 K": [-547, -350, -167, -35], "900 K": [-599, -401, -210, -53]}, "second": {"300 K": [-451, -257, -94, -29], "600 K": [-536, -339, -153, null], "900 K": [-578, -380, -187, null]}, "third": {"300 K": [-454, -259, -90, null], "600 K": [-529, -331, -137, null], "900 K": [-561, -363, -164, null]}}, "conductivity_over_relaxation_time_1e18_per_ohm_m_s": {"300 K": [0.042, 0.42, 4.0, 24], "600 K": [0.039, 0.39, 3.8, 25], "900 K": [0.037, 0.36, 3.5, 25]}, "conductivity_over_relaxation_time_by_axis_1e18_per_ohm_m_s": {"best conducting": {"300 K": [0.069, 0.68, 6.6, 56], "600 K": [0.066, 0.66, 6.5, 55], "900 K": [0.064, 0.64, 6.3, 55]}, "second": {"300 K": [0.035, 0.35, 3.3, 13], "600 K": [0.032, 0.32, 3.0, null], "900 K": [0.029, 0.29, 2.7, null]}, "third": {"300 K": [0.022, 0.22, 2.1, null], "600 K": [0.02, 0.2, 1.8, null], "900 K": [0.017, 0.17, 1.5, null]}}, "undoped_seebeck_coefficient_microvolt_per_K": {"900 K": null}, "undoped_seebeck_coefficient_with_scattering_by_density_of_states_microvolt_per_K": {"900 K": null}, "undoped_seebeck_coefficient_by_axis_microvolt_per_K": {"best conducting": {"900 K": null}, "second": {"900 K": null}, "third": {"900 K": null}}, "undoped_conductivity_over_relaxation_time_1e18_per_ohm_m_s": {"900 K": null}, "undoped_conductivity_over_relaxation_time_by_axis_1e18_per_ohm_m_s": {"best conducting": {"900 K": null}, "second": {"900 K": null}, "third": {"900 K": null}}, "undoped_carriers_of_each_sign_per_cm3": {"900 K": 580000000000000.0}, "fermi_level_above_the_conduction_band_bottom_eV": {"300 K": [-0.07, -0.01, 0.1, 0.47], "600 K": [-0.2, -0.08, 0.07, 0.47], "900 K": [-0.35, -0.17, 0.04, 0.46]}, "conductivity_mass_in_electron_masses": {"300 K": [0.67, 0.68, 0.71, 1.2], "600 K": [0.72, 0.72, 0.75, 1.1], "900 K": [0.77, 0.77, 0.81, 1.1]}, "seebeck_mass_in_electron_masses": {"300 K": [0.73, 0.73, 0.74, 0.62], "600 K": [0.72, 0.72, 0.71, 0.58], "900 K": [0.69, 0.69, 0.68, 0.58]}, "highest_power_factor_over_relaxation_time_1e10_W_per_m_K2_s": {"300 K": 3.9, "600 K": 9.5, "900 K": 14}, "doping_at_that_power_factor_per_cm3": {"300 K": 5e+19, "600 K": 1e+20, "900 K": 1e+20}, "seebeck_coefficient_at_that_power_factor_microvolt_per_K": {"300 K": -133, "600 K": -153, "900 K": -167}, "gap_of_these_bands_eV": 1.87}, "ground_state": {"method": "r²SCAN", "program": "dft", "energy_above_hull_meV_per_atom": 0, "magnetic_order": "none"}, "notes_on_the_results": {"notes": ["The bands are r²SCAN's, corrected by a fit to HSE06's own levels at 36 k-points. Near the edges the fit misses a point that is left out of it by about 2 meV, on average.", "The bands have a gap of 1.87 eV, against a gap of 1.41 eV in r²SCAN with spin–orbit coupling. HSE06 places f bands only roughly, so these results would be unreliable if the narrow f bands of La lay near a band edge, which this calculation doesn't tell.", "Within 0.3 eV of their bottom, the conduction bands have minima at Γ (one valley).", "The sums count the calculated bands' states within 1.2 eV of the band edges, with BoltzTraP2's limit on the Fermi function's argument (fd._FD_XMAX) set to 60. For the second set, our script finds the mean squared velocity at each energy in bins of 0.005 meV, on up to eight randomly shifted k-meshes.", "BoltzTraP2 interpolated the bands from 1,322 k-points that symmetry leaves distinct, and misses further points near the edges by about 1 meV. The crystal's lattice planes lie up to 10.8 Å apart, so each k-point near a band edge was put on a line of 16 across the zone, at right angles to those planes. As a check, the sums were repeated with lines of half as many, and with a Fourier series that is smoother from one line to the next, each time with other random shifts. That changes the given tables of Seebeck coefficients and conductivities by 5% or less, with a coefficient's size taken as at least 86 μV/K and at most 500. Any that it changes by over 5%, or doesn't give, is null, as is an axis's coefficient wherever its conductivity is. So is any mass or power factor that rests on one, or itself changes by over 10%, or whose best doping isn't settled.", "The undoped values hang on the gap, and the coefficient above all on the assumption that electrons and holes have the same relaxation time. At 900 K they hold only for a perfect crystal, since a real one's defects can outnumber so few carriers. At 300 and 600 K so few carriers cross the gap that they aren't given."]}, "run_times": {"this_property": ["r²SCAN+SOC single point with band energies, 18 runs (20 atoms, 20 k-points): from 22 s (bands at 6 k-points) to 8.5 min (bands at 89 k-points) on 16 vCPUs, summing to 50 min.", "Gaussian-process model of a hybrid's correction to the bands, 3 runs: 1 to 2 s each on 4 vCPUs (Intel Xeon), summing to 4 s.", "HSE06+SOC single point with band energies, 3 runs (20 atoms, 12 k-points, light settings): from 2.2 min (bands at 9 k-points) to 3.3 min (bands at 12 k-points) on 32 vCPUs (AMD EPYC), summing to 8.1 min.", "BoltzTraP2, band interpolation and Boltzmann transport, 3 runs (20 atoms, 12 bands): from 11 s (670 irreducible k-points) to 19 s (1,322 irreducible k-points) on 4 vCPUs (AMD EPYC), summing to 44 s.", "BoltzTraP2, band interpolation and search for valleys (20 atoms, 12 bands, 174 irreducible k-points): 3 s on 4 vCPUs (AMD EPYC).", "Together these used 18 vCPU-hours."]}}